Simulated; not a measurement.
{"formula": "Cs2NaBiCl6", "space_group": "Fm-3m", "property": "the gap in a hybrid made for molecules, with unscreened exchange at long range", "method": {"name": "a long-range corrected hybrid, starting from the crystal as relaxed in r²SCAN+rVV10", "program": "dft", "settings": {"hybrid": "LC-wPBE"}, "run_in": "LC-ωPBE", "as_run": ["The DFT code calculated the crystal as relaxed in r²SCAN+rVV10, with no atom moved, in LC-ωPBE, which has no exact exchange at short range and 100% at long range, on PBE."], "in_general": "CAM-B3LYP (Yanai et al., 2004) and LC-ωPBE (Vydrov and Scuseria, 2006) lack a crystal's screening. Spin–orbit coupling and zero-point motion are left out. Allowing for those, in our tests CAM-B3LYP's gaps were 1 to 3 eV too wide in semiconductors and main-group oxides, and LC-ωPBE's 4 to 5, reaching 5 and 7 with partly filled d shells. CAM-B3LYP was within about 1 eV in alkali halides and alkaline-earth fluorides. The DFT code gives the levels and the moments. Our own scripts find the band edges, taking levels between the k-mesh's points from a like hybrid of shorter range.", "caveats": ["Spin–orbit coupling, which is left out, may narrow this gap. In our tests on 266 insulators with bismuth, pooled over methods from PBE and r²SCAN to hybrids and G₀W₀, it took 0.45 eV off the gap in the median, and up to 1.7."]}, "notes": ["The DFT code calculated the crystal as relaxed in r²SCAN+rVV10, with no atom moved, in LC-ωPBE, which has no exact exchange at short range and 100% at long range, on PBE."], "values": {"band_gap_by_LC-ωPBE_in_eV": 9.54}, "structure": {"cell": {"a": 10.767}, "sites": [["Cs", "8c", 0.25, 0.25, 0.25], ["Na", "4a", 0, 0, 0], ["Bi", "4b", 0.5, 0.5, 0.5], ["Cl", "24e", 0.2502, 0, 0]], "relaxed_in": "r²SCAN+rVV10", "starting_structure": "a measured one from the Crystallography Open Database"}, "notes_on_the_results": {"notes": ["Band gap (LC-ωPBE): 9.54 eV, indirect, from W to L. The least direct gap is 9.75 eV, at L. Spin–orbit coupling, which is left out, may narrow this gap. In our tests on 266 insulators with bismuth, pooled over methods from PBE and r²SCAN to hybrids and G₀W₀, it took 0.45 eV off the gap in the median, and up to 1.7. r²SCAN+rVV10's own gap is 4.18 eV, and its least direct gap is 4.35 eV."]}, "run_times": {"this_calculation": ["LC-ωPBE single point (10 atoms, 16 k-points): 19 s on 16 vCPUs (Intel Xeon).", "The DFT code, double-range-separated hybrid single point with band energies (10 atoms, 16 k-points, bands at 2 k-points): 27 s on 16 vCPUs (Intel Xeon).", "Together these used 12 vCPU-minutes."]}}